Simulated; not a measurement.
{"formula": "La2CuAlS5", "space_group": "Cmc2_1", "property": "electric field gradients and quadrupole couplings", "method": {"name": "r²SCAN", "program": "dft", "known_error": "In our tests on 74 crystals, 83 quadrupole couplings of various elements lay typically 10% from the measured ones, and within 25% four times in five, though small ones can be far off."}, "notes": ["The gradients are for atoms at rest. Vzz is the tensor's principal value of largest size. A coupling is the size of eQVzz/h, for the isotope's tabulated quadrupole moment Q (Stone, IAEA, INDC(NDS)-0833, 2021). A site's number counts its element's sites in the structure's order.", "The remaining notes are on the crystal's structure and ground state.", "r²SCAN puts Cu's and Ag's filled d levels too high, so such a compound's gap is typically 0.6 to 1.1 eV too narrow, and can close."], "caution": "Some of these results are doubtful; see the notes after them.", "values": {"sites": {"La1": {"Vzz_1e21_V_per_m2": -7.37, "asymmetry": 0.97, "isotope": "139La", "quadrupole_coupling_size_MHz": 36.7, "highest_NQR_line_MHz": 7.07}, "La2": {"Vzz_1e21_V_per_m2": -5.13, "asymmetry": 0.86, "isotope": "139La", "quadrupole_coupling_size_MHz": 25.5, "highest_NQR_line_MHz": 5.04}, "Cu": {"Vzz_1e21_V_per_m2": 7.35, "asymmetry": 0.11, "Vzz_axis": "at 87° to its shortest bond (to S)", "isotope": "63Cu", "quadrupole_coupling_size_MHz": 39.1, "highest_NQR_line_MHz": 19.6}, "Al": {"Vzz_1e21_V_per_m2": -0.63, "asymmetry": 0.86, "isotope": "27Al", "quadrupole_coupling_size_MHz": 2.25, "highest_NQR_line_MHz": 0.608}, "S1": {"Vzz_1e21_V_per_m2": -6.92, "asymmetry": 0.65, "isotope": "33S", "quadrupole_coupling_size_MHz": 11.6, "highest_NQR_line_MHz": 6.2}, "S2": {"Vzz_1e21_V_per_m2": 6.22, "asymmetry": 0.07, "isotope": "33S", "quadrupole_coupling_size_MHz": 10.4, "highest_NQR_line_MHz": 5.22}, "S3": {"Vzz_1e21_V_per_m2": 3.48, "asymmetry": 0.78, "isotope": "33S", "quadrupole_coupling_size_MHz": 5.85, "highest_NQR_line_MHz": 3.21}, "S4": {"Vzz_1e21_V_per_m2": 2.88, "asymmetry": 0.47, "isotope": "33S", "quadrupole_coupling_size_MHz": 4.83, "highest_NQR_line_MHz": 2.5}, "S5": {"Vzz_1e21_V_per_m2": 1.86, "asymmetry": 0.79, "isotope": "33S", "quadrupole_coupling_size_MHz": 3.12, "highest_NQR_line_MHz": 1.71}}}, "structure": {"cell": {"a": 3.991, "b": 17.136, "c": 11.165}, "sites": [["La", "4a", 0, 0.1146, 0], ["La", "4a", 0, 0.12, 0.3807], ["Cu", "4a", 0, 0.2436, 0.5925], ["Al", "4a", 0, 0.4058, 0.2127], ["S", "4a", 0, 0.0414, 0.6376], ["S", "4a", 0, 0.3057, 0.3497], ["S", "4a", 0, 0.3107, 0.0467], ["S", "4a", 0, 0.3573, 0.6876], ["S", "4a", 0, 0.4915, 0.3892]], "relaxed_in": "r²SCAN", "starting_structure": "a calculated one from the Alexandria database"}, "ground_state": {"method": "r²SCAN", "program": "dft", "energy_above_hull_meV_per_atom": 41, "magnetic_order": "none"}, "notes_on_the_results": {"notes": ["Among the atoms of Cu, Vzz lies along 2 different directions.", "By Löwdin's projections, Cu's d orbitals hold 9.76 electrons, and dxy + dx²−y² − (dxz + dyz)/2 − dz² is −0.08, with z along the axis of Vzz. These counts move charge from anions to cations, so they compare only between sites with like neighbours, and to about 0.03 electron. A positive imbalance makes Vzz more positive, but uneven p orbitals, which aren't counted, often outweigh it.", "Where the asymmetry is near 1, Vzz's sign and axis say little."]}, "run_times": {"this_property": ["r²SCAN single point with electric field gradients (18 atoms, 120 k-points): 59 s on 4 vCPUs (AMD EPYC).", "r²SCAN single point (18 atoms, 120 k-points): 61 s on 4 vCPUs (AMD EPYC).", "Together these used 8.0 vCPU-minutes."]}}